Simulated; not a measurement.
{"formula": "Ca(BF4)2", "space_group": "C2/m", "property": "band gap", "method": {"name": "HSE06, without phonons or spin–orbit coupling, but for the values that name the coupling", "program": "dft"}, "notes": ["HSE06's band edges were sought on its k-mesh, at points where the ground state's bands lie at or near their edges, and where its own levels pointed to a narrower gap. So a place that symmetry doesn't fix is usually taken from those bands, and is only rough.", "Coordinates of k are in the reciprocal axes of the conventional cell."], "values": {"band_gap_eV": 10.93, "gap_type": "indirect", "valence_top_at": "near k = (0.27, 0, −0.29)", "conduction_bottom_at": "Γ", "least_direct_gap_eV": 10.97, "least_direct_gap_at": "Γ", "band_gap_with_spin_orbit_eV": 10.93}, "structure": {"cell": {"a": 9.242, "b": 4.888, "c": 5.656, "beta": 111.62}, "sites": [["Ca", "2a", 0, 0, 0], ["B", "4i", 0.203, 0, 0.6907], ["F", "4i", 0.161, 0, 0.4261], ["F", "4i", 0.3651, 0, 0.8086], ["F", "8j", 0.1395, 0.2281, 0.7676]], "relaxed_in": "r²SCAN+rVV10", "starting_structure": "a calculated one from the Alexandria database"}, "ground_state": {"method": "r²SCAN+rVV10", "program": "dft", "energy_above_hull_meV_per_atom": 53, "band_gap_eV": 9.24, "magnetic_order": "none"}, "notes_on_the_results": {"notes": ["Spin–orbit coupling doesn't change the gap in r²SCAN on this structure, and so is taken not to change HSE06's.", "The remaining notes are on the crystal's structure and ground state.", "The crystal lies 53 meV per atom above another structure of this formula, in space group Pbca."], "on_the_method": {"known_error": "In our tests on 19 halides to which it gave over 6 eV, HSE06 was 2 eV narrower than the measured gap on average."}}, "run_times": {"this_property": ["HSE06 single point with band energies (11 atoms, 48 k-points, bands at 5 k-points): 17 s on 16 vCPUs (AMD EPYC).", "r²SCAN single point, 2 runs (11 atoms): 10 s (72 k-points) and 12 s (360 k-points) on 4 vCPUs (Intel Xeon).", "r²SCAN single point with band energies, 3 runs (11 atoms, 72 k-points): from 6 s (bands at 15 k-points) to 15 s (bands at 158 k-points) on 4 vCPUs (Intel Xeon), summing to 30 s.", "r²SCAN+SOC single point with band energies (11 atoms, 72 k-points, with a search for the band edges over many further k-points): 12 s on 16 vCPUs (Intel Xeon).", "Together these used 11 vCPU-minutes.", "Of these, the runs added for a study of the band edges with spin–orbit coupling (methods run: r²SCAN, r²SCAN+SOC) used 6.7 vCPU-minutes.", "A calculation may also rest on runs that weren't added for it."]}}